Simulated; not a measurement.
{"formula": "SrNiAlSi2", "space_group": "I-4m2", "property": "Bader charges", "method": {"name": "r²SCAN, with Bader's analysis of the density", "program": "our DFT code", "known_error": "In our tests on over 100 crystals, our DFT code's and VASP's mean charges of an element differed by 0.01 e in the median, and by about 0.3 e at most, in perchlorates, where our DFT code's match a calculation with all the electrons."}, "notes": ["A Bader charge is not an oxidation state: in a salt it's usually smaller, and in an alloy it also counts how the atoms share the space.", "Our own script averages the atoms' charges, and gives any maximum of the density on a bond between two like atoms of a non-metal or metalloid to those atoms.", "Electrons between the atoms, as in an electride, count as an atom's unless the density has a maximum there."], "values": {"mean_charges_e": {"Sr": 1.31, "Ni": -0.43, "Al": 1.86, "Si": -1.37}, "mean_basin_volumes_Å3": {"Sr": 17.0, "Ni": 15.9, "Al": 7.2, "Si": 23.9}}, "structure": {"cell": {"a": 4.104, "c": 10.445}, "sites": [["Sr", "2a", 0, 0, 0], ["Ni", "2c", 0, 0.5, 0.25], ["Al", "2d", 0, 0.5, 0.75], ["Si", "4e", 0, 0, 0.3799]], "relaxed_in": "r²SCAN", "starting_structure": "a calculated one from the Alexandria database"}, "ground_state": {"method": "r²SCAN", "program": "our DFT code", "energy_above_hull_meV_per_atom": 64, "magnetic_order": "none"}, "run_times": {"this_property": ["Our DFT code, r²SCAN single point with Bader charges (5 atoms, 972 k-points): 19 s on 4 vCPUs (Intel Xeon)."]}}